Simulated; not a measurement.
{"film": "W", "face": "W(110)", "precursor": "W(CH3)6", "co_reactants": ["H2O2"], "about": "A calculated cycle of thermal atomic layer deposition (ALD), in growth on one face of the film itself, so it says nothing of nucleation on another material. Its values are calculated, and use a measurement only where they say so. The precursor and the process may never have been tried, and volatility wasn't calculated. * marks an adsorbed species, (g) a gas and (s) a solid. Formulas show which atoms are joined, and no multiple bonds.", "caveat": "In rev-vdW-DF2's tests of this slab with Cl, CO and an adatom, a finer k-mesh than the energies' moved an energy of adsorption by up to 0.04 eV (2.1%), a wider cell (where the site was the same) by 0.010 eV (0.5%), and more held layers by 0.02 eV (0.8%), where the percentages are of those energies' mean size.", "series": ["Thermal ALD on W(110) with H2O2, in which the metal's precursor changes", "Thermal ALD on W(110) from W(CH3)6, in which the co-reactant changes", "Thermal ALD from W(CH3)6 and H2O2, in which the film or its face changes"], "conditions": "W(CH3)6 at 10 Pa for 2 s, then H2O2 at 100 Pa for 10 s, each followed by 5 s in vacuum.", "method": {"slab": "The slab was cut from the crystal at rev-vdW-DF2's lattice (a = 3.172 Å), and is 6.7 Å thick, with its lowest 50% of atoms held.", "dft": "Plane-wave PAW DFT in our DFT code. Each adsorbed fragment and each step was calculated alone on a slab about 11 to 14 Å wide. Learned potentials proposed poses and paths, and rev-vdW-DF2 gave the structures and the adsorbates' harmonic vibrations. r²SCAN+rVV10, optB88-vdW and RPBE are single points on those. optB88-vdW is close kin to rev-vdW-DF2, so their agreement shows little. RPBE has no dispersion, and can leave a molecule unbound on those structures, which acts as a false barrier to its landing, so its kinetics means little for bulky precursors.", "network": "The steps were listed by rule: the loss of each ligand, the scissions of small fragments, chosen transfers of H and of ligands, and the ways to volatile products. A step outside that list may be faster. A metal complex or silane that any of our cycles doses is taken only in the pose in which it lands, even where a step makes it on the face. Some have a form that is lower by 0.2 to about 2 eV, so such a step can be far too slow. No step here joins C* to C2*, which can matter. ", "rates": "Harmonic transition-state theory, on the adsorbates' own modes less a saddle's lowest, with those under 50 cm⁻¹ raised to that, and ideal gases with their full entropy. There's no tunnelling, and equivalent paths count once. Diffusion and a molecule's landing in its adsorbed state are assumed to have no barrier. An atom joins or leaves a solid, with no barrier, as a bare adatom. On a flat face a lone one usually lies well above the solid, so the last ligand may leave more easily at a real step or island. A metal atom can also do so with one of the face's O, as at a kink, and in a further run with one halogen. Either can give etching, which may or may not be real. Where DFT's layers of a compound film's own elements, or of Al or Zn, gather into islands, atoms also pass straight between those and the solids, which can speed etching as well as growth, though a step's values are a lone adatom's. Other atoms first have to leave theirs.", "simulation": "Our own mean-field rate equations, with 15 sites a nm² and nothing fitted to measurements, ran from the clean face for up to 100 cycles. Residues can go on building up for thousands, so even a growth that isn't marked as still changing may later fall, or stop. By-products never return, one with a metal, Si or B but no C or H leaves no faster than its vapour pressure in that functional allows (where it isn't also a reactant, and the calculated solids and 100 Pa of O2 can make it up; RPBE's is often many powers of ten above the others', and can give false etching), and the face keeps its structure. In a cycle, residues stay on top and block the face, and a solid that their chemical potentials favour is only noted. The precursor was also run by itself, on the steps that all its cycles on this face share, and once more with its metal's carbides, nitrides, oxides and phosphides free to grow and one atomic layer of the film within reach. Any carbon of its own can also become graphite, with no barrier, in a third such run, and in no other. In those three its own O, and its N except on a nitride, are crowded as its other fragments are. No other solid has a surface of its own, so the model can miss the growth of an oxide that ends a real window. The cycles ended sooner only where they repeated exactly, or were very slow to integrate. Any others are marked as still changing if their deposit varied by over 5% plus 0.005 atoms a nm² in the last 30, unless they swing. A swing's mean can depend on the time steps. Bare foreign adatoms that are under 1e-20 a site name no solid, unless the face also holds islands of them, or bare carbon chains.", "crowding": "A fragment's binding weakens as in DFT's layers of it, or of one with the same two or more atoms other than H, and steeply beyond the densest, which a small cell can make too sharp for a large ligand. Any other, and NH3, is raised by the layer's spreading pressure times its van der Waals footprint, and if it's volatile by at most its binding. Any attraction in DFT's layers is left out, unless single atoms gather into islands. A gas with a calculated vapour pressure counts as volatile above 1e-4 Pa, a sharp switch that can itself start or stop the growth. Only this cycle's own layers lend their curves, so another cycle on this face may crowd the same fragment differently. A molecule that may lie on top of the layer takes almost no room, so one that evaporates slowly can pile up past a layer. A metal complex's saddle is raised as its reactants are, and any other by the mean of its two sides. There are no hydrogen bonds between unlike species, so NH3 and H2O are hindered too much. In 5678 of our rev-vdW-DF2 calculations of a fragment or a saddle in a layer of another, made after this rule was chosen, the mean rise was 0.52 eV, and 0.80 eV by this rule, whose mean error was 0.50 eV (77% of the rises' mean size). 40% of those layers were of O, CO, Cl or F, and 75% on pure metals. A full layer can jam, since a step's products need their whole size in it, which can give a false lack of growth. Growth can be very sensitive to those sizes: making one residue 7% smaller cut one cycle's a hundredfold, and giving fragments that differ only in H their own sizes, in place of one, moved some onsets by over 200 K, in several functionals alike. The model also assumes that H crowds only H, that bare metal atoms crowd only each other, that a co-reactant's own O, N, halogen, Si, B, Al or Zn species crowd only each other (but for O beside a halide or oxide precursor), and that all the rest crowd each other. In DFT's layers those groups do crowd each other. The assumption stands in for a real layer's defects and for reactions on top of it, so the groups' amounts can add up to more than a real face holds. One further run has a single group."}, "checks_against_measurements": ["This model missed our pass mark against published processes (70% of each outcome right, and temperatures within 50 K, better than guessing their median and 75% in order). So did an earlier version, whose cases guided its changes. It ran at its own doses, on flat faces, and is fitted to no case, but wasn't built blind to any. Growth counted, self-limited or not, at any temperature that the paper tried, unless one foreign solid stayed favoured. The figures are rev-vdW-DF2's. Its new cases are too few for a pass. Of 6 processes that grew the metal, it grew it in 3, but all of those are just old cases with one more dose. In 6 that grew an oxide or a nitride, it grew no metal, but nothing else either. For 7 precursors, its temperatures of decomposition were a mean 219 K from the published ones (42% of the absolute temperature; +162 K with its sign), or 120 K (23%; +40 K) if their carbon can become graphite, against 85 K for guessing their median. Many of the published ones are only upper bounds, and one is disputed. On the old cases, which are no test of the changes, it grew the metal in 19 of the 24 that did (RPBE in 4, and rev-vdW-DF2 in 2 if every adsorbate crowds every other), and wrongly in 3 of the 11 that didn't. It was off by 78 K (16%; +58 K) in 18 lowest reported temperatures of growth, against 47 K for guessing, and by 267 K (50%; +255 K) in 8 of decomposition, or 126 K (24%; +37 K) with graphite, against 86 K. Temperatures outside 50 to 650 °C count as those ends, and without graphite 9 of the 15 precursors didn't decompose below 650 °C. Most of the processes that grew the metal burn the ligands of Ru, Rh or Ir, and none confirms the model's growth from a chloride, or of a silicide or an aluminide.", "The model also missed our pass mark on published processes for Co, Cu, Ni, Pt, W and four nitrides, with no silicide or aluminide among them. They were listed beforehand, but the model was then changed after runs on closely related cycles, and a few weren't calculated. In rev-vdW-DF2 it grew the metal in 13 of 15 that did (7 if every adsorbate crowds every other, and 4 in RPBE), though two of those were only a Cu precursor's own decomposition. The count stayed at 13 until more of nitrogen's steps were added, which made it 14, but that came after these results had been seen, so the gain is no test. It grew the metal in just 2 of 12 more that had been set aside as poorer tests. It grew a conducting nitride in 2 of 10 that did, and only from 450 °C. Of 28 that gave an oxide, another nitride or nothing, it wrongly grew the conductor in 11 (4 with that crowding), and nothing in 14. With O₂ or O₃ as the only co-reactant, all 12 processes of Co, Cu, Ni and W really gave oxides, but it gave the metal in 7. It was off by a mean 122 K (23% of the absolute temperature; +89 K with its sign) in 11 lowest reported temperatures of growth, most of all on the nitrides, against 79 K for guessing their median. In 11 temperatures of decomposition, many only bounds and none on Cu or Ni, it was off by 264 K (51%; +264 K), or 135 K (26%; +84 K) with graphite, against 66 K. Those figures count as 650 °C the 2 that didn't grow below that, and the 7 that didn't decompose (1 with graphite).", "Against the tabulated enthalpies of 26 whole reactions of 12 precursors (halides, carbonyls and RuO₄), for each molecule of precursor, the mean absolute error was 1.57 eV (47% of the mean size) in rev-vdW-DF2, 1.59 (47%) in r²SCAN+rVV10, 1.94 (57%) in optB88-vdW and 1.76 (52%) in RPBE. Every one was too far uphill in every method, so the methods' spread doesn't show this error. VASP repeated three of them in all but RPBE, and was a further 0.05 to 0.36 eV uphill (2% to 13% of the error). In rev-vdW-DF2, 93 differences between them of over 0.3 eV (5.1 on average) were 15% off, and 95% had the right sign. So rev-vdW-DF2 missed our pass mark (0.5 eV and 15%). For 3 that burn two precursors' ligands, the mean absolute error was 5.53 eV (8.9% of the mean size) in rev-vdW-DF2, 4.46 (7.1%) in r²SCAN+rVV10, 5.67 (9.1%) in optB88-vdW and 4.88 (7.8%) in RPBE. So rev-vdW-DF2 missed our pass mark (the same).", "Against 15 barriers of small molecules on Ru, Rh, Ir and NiAl, derived from measurements (three are those of functionals that match molecular beams, one of them RPBE), the mean absolute error was 0.41 eV (46% of the mean size) in rev-vdW-DF2, 0.50 (55%) in r²SCAN+rVV10, 0.35 (39%) in optB88-vdW and 0.16 (18%) in RPBE. On average rev-vdW-DF2 put the 7 from the gas 0.56 eV (77%) too low, the 5 splittings on the surface 0.29 eV (31%) too low and the 3 recombinations 0.28 eV (22%) too high. In rev-vdW-DF2, 29 differences between them of over 0.2 eV (0.87 on average) were 58% off, and 86% had the right sign. So rev-vdW-DF2 missed our pass mark (0.2 eV and 25%, with differences under 50% off and 85% right in sign). RPBE met it. Trends between faces are barely tested. No measured case had a halogen, a precursor or a large ligand, or was on Mo or a silicide.", "Against 9 binding energies of H, O and small molecules on Ru, Rh and Ir, derived from measurements, the mean absolute error was 0.33 eV (29% of the mean size) in rev-vdW-DF2, 0.49 (43%) in r²SCAN+rVV10, 0.33 (29%) in optB88-vdW and 0.29 (25%) in RPBE. In rev-vdW-DF2, all of them were too strong. RPBE's error is mostly that of NH₃ and two alkanes, which it binds too weakly or not at all. In rev-vdW-DF2, 7 differences between them of over 0.2 eV (0.61 on average) were 25% off, and 100% had the right sign. So rev-vdW-DF2 missed our pass mark (0.2 eV and 25%, with differences under 50% off and 85% right in sign). Trends between faces are barely tested. No measured case had a halogen, a precursor or a large ligand, or was on Mo or a compound."], "this_network": {"fragments": 51, "steps": {"with a saddle": 94, "with no saddle on their lowest proposed path": 1, "with an estimated top": 5, "dropped, since a fragment of theirs falls apart by itself": 1}, "layers": 10}, "how_steps_are_given": "Each functional's list is the reaction energy and the barrier (electronic, in eV), and log10 of the rate constant per second at 200, 300 and 400 °C. All are for the bare face, and count from reactants that lie apart, so crowding changes them. A rate is the constant times each reactant's coverage, and a landing's is for one site at its dose's pressure. The bonds and the prefactor are rev-vdW-DF2's, and the prefactor goes with the electronic barrier at 300 °C. The lists of fastest steps rank only scissions, chosen transfers and desorption, and not additions or most other reverse steps, which may be faster.", "cycle": {"simulation": "rev-vdW-DF2's at 300 °C", "outcome": "self-limited growth", "its last cycle's balance for each W atom, to two figures, without traces but with side reactions, which an endless supply of gas can make huge": "W(CH3)6(g) + 6.8 H2O2(g) → W(s) + 6 CO2(g) + 14 H2(g) + 0.18 O2(g) + 1.3 H2O(g)", "route": "One closed route along that cycle's net flows, for one unit of W. Others run beside it, so its net reaction needn't be the balance.", "net": {"reaction": "W(CH3)6(g) + 6 H2O2(g) → W(s) + 6 CO2(g) + 15 H2(g)", "electronic energy, and free energy at 200, 300 and 400 °C with each gas at 1 bar, in eV": {"rev-vdW-DF2": [-15.98, -26.26, -27.85, -29.47], "r²SCAN+rVV10": [-15.33, -25.61, -27.21, -28.82], "optB88-vdW": [-16.14, -26.42, -28.02, -29.63], "RPBE": [-16.64, -26.92, -28.52, -30.13]}, "agreement": "The functionals agree on the sign at 300 °C, where they differ by up to 1.31 eV, or 5% of its mean size.", "by_other_methods": {"about": "Enthalpy at 298 K, partly from measurement. The gases and the solid's free atoms are in each method, in Gaussians, with rev-vdW-DF2's vibrations. The atoms condense by their elements' measured enthalpies of sublimation (CRC Handbook, 2000), and a compound forms from its elements in rev-vdW-DF2. It has no spin–orbit coupling, whose lowering of a heavy atom would put deposition further downhill. No rate or simulation uses it. Against the tabulated enthalpies of 12 reductions of gaseous halides and oxides by H₂, the mean absolute error was 0.46 eV (20% of the mean size) in ωB97M-V, 0.55 (23%) in ωB97M(2) and 0.35 (15%) in CCSD(T). So ωB97M-V missed our pass mark (0.5 eV and 15%). On the 26 reactions by which the slabs' methods were checked, the mean absolute error was 0.72 eV (21% of the mean size) in ωB97M-V, 0.85 (25%) in ωB97M(2) and 0.32 (9.4%) in CCSD(T). On the 3 that burn ligands, the mean absolute error was 1.68 eV (2.7% of the mean size) in ωB97M-V, 1.68 (2.7%) in ωB97M(2) and 0.32 (2.1%) in CCSD(T) (on the 1 that gave a value). No scored case had Rh or Ir.", "enthalpy_at_25_°C_eV": {"CCSD(T)": -18.53, "ωB97M-V": -18.19, "ωB97M(2)": -18.37}}}, "doses": [{"dose": "W(CH3)6", "sum": "W(CH3)6(g) → W(s) + 9 H2(g) + 3 C2*", "steps": [{"step": "W(CH3)6(g) → W(CH3)6*", "rev-vdW-DF2": [-0.84, 0.0, 3.7, 3.6, 3.6], "r²SCAN+rVV10": [-1.05, 0.0, 3.7, 3.6, 3.6], "optB88-vdW": [-0.88, 0.0, 3.7, 3.6, 3.6], "RPBE": [0.32, 0.32, -3.2, -2.5, -2.0]}, {"step": "W(CH3)6* → W(CH3)5* + CH3*", "rev-vdW-DF2": [-4.26, 0.04, 11.7, 11.7, 11.8], "r²SCAN+rVV10": [-4.71, 0.02, 12.0, 12.0, 12.0], "optB88-vdW": [-3.77, 0.09, 11.2, 11.3, 11.4], "RPBE": [-3.08, 0.17, 10.4, 10.6, 10.8], "bonds_at_the_saddle": "W–C 2.31 Å", "log10_prefactor": 12.1}, {"step": "W(CH3)5* → W(CH3)4* + CH3*", "note": "Its lowest proposed path had no saddle. Any further barrier is the height of a pose on that path over the lowest one.", "rev-vdW-DF2": [-0.69, 0.07, 12.4, 12.5, 12.6], "r²SCAN+rVV10": [-0.83, 0.05, 12.6, 12.6, 12.7], "optB88-vdW": [-0.68, 0.04, 12.6, 12.7, 12.7], "RPBE": [-0.68, 0.0, 13.0, 13.0, 13.0], "log10_prefactor": 13.1}, {"step": "W(CH3)4* → W(CH3)3* + CH3*", "rev-vdW-DF2": [-0.65, 0.05, 12.5, 12.6, 12.7], "r²SCAN+rVV10": [-0.73, 0.03, 12.7, 12.8, 12.8], "optB88-vdW": [-0.64, 0.06, 12.5, 12.5, 12.6], "RPBE": [-0.88, 0.04, 12.6, 12.7, 12.7], "bonds_at_the_saddle": "W–C 2.95 Å", "log10_prefactor": 13.0}, {"step": "W(CH3)3* → W(CH3)2* + CH3*", "rev-vdW-DF2": [-0.95, 0.19, 10.7, 11.0, 11.3], "r²SCAN+rVV10": [-1.1, 0.2, 10.6, 10.9, 11.2], "optB88-vdW": [-0.83, 0.18, 10.8, 11.1, 11.4], "RPBE": [-0.74, 0.22, 10.4, 10.8, 11.1], "bonds_at_the_saddle": "W–C 2.71 Å", "log10_prefactor": 12.7}, {"step": "W(CH3)2* → W(CH2)(CH3)* + H*", "rev-vdW-DF2": [-0.2, 0.4, 10.0, 10.6, 11.0], "r²SCAN+rVV10": [-0.32, 0.43, 9.7, 10.3, 10.8], "optB88-vdW": [-0.07, 0.43, 9.7, 10.3, 10.8], "RPBE": [-0.02, 0.44, 9.6, 10.2, 10.7], "bonds_at_the_saddle": "C–H 1.62 Å", "log10_prefactor": 14.1}, {"step": "W(CH2)(CH3)* → W(CH3)* + CH2*", "rev-vdW-DF2": [0.05, 0.59, 8.0, 9.2, 10.0], "r²SCAN+rVV10": [0.03, 0.58, 8.1, 9.3, 10.1], "optB88-vdW": [-0.04, 0.51, 8.9, 9.9, 10.6], "RPBE": [-0.25, 0.35, 10.6, 11.3, 11.8], "bonds_at_the_saddle": "W–C 2.98 Å", "log10_prefactor": 14.4}, {"step": "W(CH3)* → W(CH2)* + H*", "rev-vdW-DF2": [-0.41, 0.39, 8.5, 9.0, 9.4], "r²SCAN+rVV10": [-0.53, 0.47, 7.7, 8.3, 8.8], "optB88-vdW": [-0.24, 0.49, 7.5, 8.1, 8.6], "RPBE": [0.02, 0.7, 5.2, 6.3, 7.1], "bonds_at_the_saddle": "C–H 1.56 Å", "log10_prefactor": 12.5}, {"step": "W(CH2)* → W* + CH2*", "rev-vdW-DF2": [-0.39, 0.22, 10.5, 10.8, 11.1], "r²SCAN+rVV10": [-0.41, 0.2, 10.6, 11.0, 11.2], "optB88-vdW": [-0.41, 0.21, 10.5, 10.9, 11.2], "RPBE": [-0.43, 0.22, 10.4, 10.8, 11.1], "bonds_at_the_saddle": "W–C 3.13 Å", "log10_prefactor": 12.8}, {"step": "CH3* → CH2* + H*", "times": "4", "rev-vdW-DF2": [-0.43, 0.58, 8.4, 9.3, 10.0], "r²SCAN+rVV10": [-0.52, 0.62, 8.0, 8.9, 9.6], "optB88-vdW": [-0.39, 0.6, 8.1, 9.1, 9.7], "RPBE": [-0.39, 0.62, 8.0, 9.0, 9.7], "bonds_at_the_saddle": "C–H 1.69 Å", "log10_prefactor": 14.4}, {"step": "CH2* → CH* + H*", "times": "6", "rev-vdW-DF2": [-0.88, 0.18, 11.9, 12.1, 12.2], "r²SCAN+rVV10": [-1.08, 0.09, 12.8, 12.9, 12.9], "optB88-vdW": [-0.86, 0.22, 11.4, 11.7, 11.9], "RPBE": [-0.92, 0.15, 12.2, 12.3, 12.5], "bonds_at_the_saddle": "C–H 1.46 Å", "log10_prefactor": 13.7}, {"step": "CH* → C* + H*", "times": "6", "rev-vdW-DF2": [0.11, 1.28, 0.6, 2.8, 4.4], "r²SCAN+rVV10": [0.01, 1.27, 0.7, 2.9, 4.4], "optB88-vdW": [0.17, 1.33, 0.1, 2.3, 4.0], "RPBE": [0.25, 1.32, 0.2, 2.5, 4.1], "bonds_at_the_saddle": "C–H 1.58 Å", "log10_prefactor": 14.1}, {"step": "2 C* → C2*", "times": "3", "rev-vdW-DF2": [-0.17, 1.71, -4.8, -1.7, 0.5], "r²SCAN+rVV10": [-0.07, 1.87, -6.5, -3.1, -0.7], "optB88-vdW": [-0.24, 1.65, -4.1, -1.1, 1.0], "RPBE": [-0.37, 1.5, -2.5, 0.2, 2.2], "bonds_at_the_saddle": "C–C 2.04 Å", "log10_prefactor": 13.4}, {"step": "2 H* → H2*", "times": "9", "rev-vdW-DF2": [1.03, 1.07, 2.5, 4.6, 6.0], "r²SCAN+rVV10": [1.21, 1.23, 0.6, 3.0, 4.8], "optB88-vdW": [1.0, 1.05, 2.8, 4.7, 6.1], "RPBE": [1.01, 1.06, 2.7, 4.7, 6.1], "bonds_at_the_saddle": "H–H 1.05 Å", "log10_prefactor": 14.0}, {"step": "H2* → H2(g)", "times": "9", "rev-vdW-DF2": [0.43, 0.43, 10.3, 11.0, 11.5], "r²SCAN+rVV10": [0.58, 0.58, 8.8, 9.7, 10.4], "optB88-vdW": [0.37, 0.37, 11.0, 11.5, 11.9], "RPBE": [0.25, 0.25, 12.2, 12.6, 12.8], "log10_prefactor": 14.8}, {"step": "W* → W(s)", "reaction_energy_eV": {"rev-vdW-DF2": -1.3, "r²SCAN+rVV10": -1.36, "optB88-vdW": -1.22, "RPBE": -1.2}}]}, {"dose": "H2O2", "sum": "6 H2O2(g) + 3 C2* → 6 CO2(g) + 6 H2(g)", "steps": [{"step": "H2O2(g) → 2 OH*", "times": "6", "note": "No minimum was found for H2O2*, whose pieces stand for it.", "rev-vdW-DF2": [-6.07, 0.0, 5.1, 5.1, 5.1], "r²SCAN+rVV10": [-6.61, 0.0, 5.1, 5.1, 5.1], "optB88-vdW": [-6.08, 0.0, 5.1, 5.1, 5.1], "RPBE": [-5.04, 0.0, 5.1, 5.1, 5.1]}, {"step": "OH* → H* + O*", "times": "12", "rev-vdW-DF2": [-1.28, 0.54, 9.1, 9.9, 10.4], "r²SCAN+rVV10": [-1.41, 0.55, 8.9, 9.7, 10.2], "optB88-vdW": [-1.27, 0.59, 8.6, 9.4, 10.0], "RPBE": [-1.29, 0.49, 9.5, 10.2, 10.7], "bonds_at_the_saddle": "O–H 1.16 Å", "log10_prefactor": 14.6}, {"step": "C2* + O* → CCO*", "times": "3", "rev-vdW-DF2": [2.29, 2.89, -17.4, -12.1, -8.3], "r²SCAN+rVV10": [2.57, 3.2, -20.7, -14.8, -10.6], "optB88-vdW": [2.31, 2.9, -17.4, -12.1, -8.3], "RPBE": [2.12, 2.87, -17.2, -11.9, -8.1], "bonds_at_the_saddle": "C–O 1.58 Å", "log10_prefactor": 13.4}, {"step": "CCO* → CO* + C*", "times": "3", "rev-vdW-DF2": [-0.27, 0.83, 4.9, 6.5, 7.6], "r²SCAN+rVV10": [-0.43, 0.89, 4.3, 6.0, 7.1], "optB88-vdW": [-0.26, 0.77, 5.6, 7.0, 8.0], "RPBE": [-0.22, 0.62, 7.2, 8.3, 9.2], "bonds_at_the_saddle": "C–C 1.76 Å", "log10_prefactor": 13.8}, {"step": "C* + O* → CO*", "times": "3", "rev-vdW-DF2": [1.85, 2.49, -13.0, -8.4, -5.2], "r²SCAN+rVV10": [2.06, 2.76, -15.9, -10.8, -7.2], "optB88-vdW": [1.81, 2.45, -12.6, -8.0, -4.9], "RPBE": [1.53, 2.36, -11.6, -7.2, -4.2], "bonds_at_the_saddle": "C–O 1.88 Å", "log10_prefactor": 13.5}, {"step": "CO* + O* → CO2*", "times": "6", "rev-vdW-DF2": [1.52, 1.69, -5.3, -2.2, 0.0], "r²SCAN+rVV10": [1.7, 1.89, -7.4, -3.9, -1.4], "optB88-vdW": [1.53, 1.68, -5.2, -2.1, 0.1], "RPBE": [1.56, 1.71, -5.5, -2.4, -0.1], "bonds_at_the_saddle": "C–O 1.69 Å", "log10_prefactor": 12.7}, {"step": "CO2* → CO2(g)", "times": "6", "rev-vdW-DF2": [1.63, 1.63, -0.7, 2.3, 4.4], "r²SCAN+rVV10": [1.89, 1.89, -3.5, 0.0, 2.4], "optB88-vdW": [1.58, 1.58, -0.2, 2.7, 4.7], "RPBE": [0.7, 0.7, 9.2, 10.4, 11.3], "log10_prefactor": 16.6}, {"step": "2 H* → H2*", "times": "6", "values": "as above"}, {"step": "H2* → H2(g)", "times": "6", "values": "as above"}]}]}, "competing_reactions": {"fastest_steps_of_each_reactant_and_ligand": {"W(CH3)6*": [{"step": "W(CH3)6* → W(CH3)5* + CH3*", "values": "as above"}, {"step": "W(CH3)6* → W(CH2)(CH3)5* + H*", "rev-vdW-DF2": [-3.23, 0.41, 9.3, 9.9, 10.2], "r²SCAN+rVV10": [-3.65, 0.43, 9.1, 9.7, 10.1], "optB88-vdW": [-2.73, 0.47, 8.7, 9.3, 9.8], "RPBE": [-1.92, 0.58, 7.5, 8.3, 9.0], "bonds_at_the_saddle": "C–H 1.49 Å", "log10_prefactor": 13.5}, {"step": "W(CH3)6* + H* → W(CH3)5* + CH4*", "note": "Its top isn't a converged saddle, but is held where a learned potential's was. In DFT further bonds parted beyond its top.", "rev-vdW-DF2": [-3.4, 0.3, 9.3, 9.8, 10.2], "r²SCAN+rVV10": [-3.56, 0.31, 9.2, 9.7, 10.1], "optB88-vdW": [-3.08, 0.32, 9.1, 9.7, 10.1], "RPBE": [-2.66, 0.39, 8.3, 9.0, 9.5], "log10_prefactor": 12.5}, {"step": "W(CH3)6* → W(CH3)6(g)", "rev-vdW-DF2": [0.84, 0.84, 7.5, 9.0, 10.0], "r²SCAN+rVV10": [1.05, 1.05, 5.2, 7.1, 8.4], "optB88-vdW": [0.88, 0.88, 7.1, 8.7, 9.7], "RPBE": [-0.32, 0.0, 13.0, 13.1, 13.1], "log10_prefactor": 16.4}], "CH3*": [{"step": "CH3* → CH2* + H*", "values": "as above"}, {"step": "CH3* + O* → CH2* + OH*", "rev-vdW-DF2": [0.86, 1.4, -0.7, 1.7, 3.4], "r²SCAN+rVV10": [0.89, 1.47, -1.5, 1.0, 2.8], "optB88-vdW": [0.88, 1.46, -1.4, 1.1, 2.9], "RPBE": [0.9, 1.45, -1.3, 1.2, 3.0], "bonds_at_the_saddle": "C–H 1.59 Å, H–O 1.21 Å", "log10_prefactor": 14.0}, {"step": "CH3* → CH3(g)", "rev-vdW-DF2": [2.71, 2.71, -11.5, -6.5, -3.1], "r²SCAN+rVV10": [2.76, 2.76, -11.9, -6.9, -3.4], "optB88-vdW": [2.58, 2.58, -10.0, -5.3, -2.1], "RPBE": [2.09, 2.09, -4.8, -1.1, 1.5], "log10_prefactor": 17.3}]}, "the_precursor_alone": {"about": "One dose and purge of the precursor on the clean face at 400 °C, in rev-vdW-DF2's simulation.", "gases_given_off_less_taken_up_per_nm2": {"H2(g)": 21, "W(CH3)6(g)": -2.3, "CH4(g)": 0.006}, "left_on_each_nm2": {"C2*": 7.0}, "one_of_its_routes": "W(CH3)6(g) → W(s) + 9 H2(g) + 3 C2*", "steps": [{"step": "W(CH3)6(g) → W(CH3)6*", "values": "as above"}, {"step": "W(CH3)6* → W(CH3)5* + CH3*", "values": "as above"}, {"step": "W(CH3)5* → W(CH3)4* + CH3*", "values": "as above"}, {"step": "W(CH3)4* → W(CH3)3* + CH3*", "values": "as above"}, {"step": "W(CH3)3* → W(CH3)2* + CH3*", "values": "as above"}, {"step": "W(CH3)2* → W(CH2)(CH3)* + H*", "values": "as above"}, {"step": "W(CH2)(CH3)* → W(CH3)* + CH2*", "values": "as above"}, {"step": "W(CH3)* → W(CH2)* + H*", "values": "as above"}, {"step": "W(CH2)* → W* + CH2*", "values": "as above"}, {"step": "CH3* → CH2* + H*", "times": "4", "values": "as above"}, {"step": "CH2* → CH* + H*", "times": "6", "values": "as above"}, {"step": "CH* → C* + H*", "times": "6", "values": "as above"}, {"step": "2 C* → C2*", "times": "3", "values": "as above"}, {"step": "2 H* → H2*", "times": "9", "values": "as above"}, {"step": "H2* → H2(g)", "times": "9", "values": "as above"}, {"step": "W* → W(s)", "values": "as above"}]}, "by_thermodynamics": {"about": "Each reactant's most favourable overall reaction by itself or with the film, whatever its rate, among the calculated solids and this network's gases, by rev-vdW-DF2's free energy at 300 °C.", "W(CH3)6": {"reaction": "5 W(s) + W(CH3)6(g) → 6 WC(s) + 9 H2(g)", "electronic energy, and free energy at 200, 300 and 400 °C with each gas at 1 bar, in eV": {"rev-vdW-DF2": [-3.92, -9.65, -10.49, -11.33], "r²SCAN+rVV10": [-2.99, -8.71, -9.55, -10.39], "optB88-vdW": [-3.48, -9.2, -10.04, -10.88], "RPBE": [-1.57, -7.3, -8.13, -8.98]}, "agreement": "The functionals agree on the sign at 300 °C, where they differ by up to 2.36 eV, or 25% of its mean size."}, "H2O2": {"reaction": "0.7234 W(s) + H2O2(g) → 0.04255 W17O47(s) + H2(g)", "electronic energy, and free energy at 200, 300 and 400 °C with each gas at 1 bar, in eV": {"rev-vdW-DF2": [-4.78, -4.67, -4.61, -4.55], "r²SCAN+rVV10": [-4.98, -4.88, -4.82, -4.76], "optB88-vdW": [-5.09, -4.98, -4.92, -4.87], "RPBE": [-4.19, -4.08, -4.02, -3.96]}, "agreement": "The functionals agree on the sign at 300 °C, where they differ by up to 0.90 eV, or 20% of its mean size."}}, "decomposition_in_the_gas": {"method": "Single points in Gaussian bases in our DFT code, on PBE0-D3(BJ) structures, for the single steps that a search with the learned potential OrbMol-v2 found likeliest. Saddles have transition-state theory's rates, and bonds that break without one a ceiling, from rejoining at every collision. The rates are for 10 Pa of the vapour in 100 Pa of N2, and are forward ones alone, so less is lost where the products rejoin. Surfaces, chains and routes of several steps aren't counted, and can be far faster. Against 5 measured rates of silanes' and aluminium alkyls' eliminations at high pressure, the rates were off by a mean factor of 18.1 in ωB97M-V, 19.8 in PBE0-D3(BJ) and 86.0 in r²SCAN-D4. As free-energy barriers, in ωB97M-V, 8 differences between them of over 0.2 eV (0.68 on average) were 29% off, and 100% had the right sign. So ωB97M-V missed our pass mark (tenfold, with differences under 50% off and 85% right in sign). No transition metal's rate was checked, nor the slowing at low pressure. These rates aren't in the simulation.", "W(CH3)6": {"fastest_at_400_°C": "W(CH3)6 → W(CH3)5 + CH3", "log10 of a ceiling on the calculated channels' forward rate per second at 200, 300 and 400 °C": {"ωB97M-V": [3.1, 5.5, 6.3], "PBE0-D3(BJ)": [3.7, 5.7, 6.4], "r²SCAN-D4": [4.3, 5.9, 6.5], "ωB97M(2)": [1.8, 4.8, 6.1], "CCSD(T)": [2.6, 5.3, 6.2]}}, "H2O2": {"fastest_at_400_°C": "H2O2 → 2 OH", "doubts": ["The total lacks H2O2 → H2 + O2, which has no rate but may be faster."], "log10 of a ceiling on the calculated channels' forward rate per second at 200, 300 and 400 °C": {"ωB97M-V": [-11.9, -8.1, -5.5], "PBE0-D3(BJ)": [-11.1, -7.5, -4.9], "r²SCAN-D4": [-10.5, -7.0, -4.5], "ωB97M(2)": [-12.1, -8.3, -5.6], "CCSD(T)": [-11.5, -7.8, -5.2]}}}}, "simulated_growth": {"about": "Simulated every 25 °C. Growth is the metal's atoms a nm² in the last cycle, and counts from 0.15. It's unlimited, as in chemical vapour deposition, if it's over 30 or if a dose of the precursor by itself still deposits over a quarter as much after 200 to 1,900 s of it, on the shared steps, which lack any traps or routes that this cycle's add. That deposit may then still be changing, by tenfold or more. What one reactant deposits otherwise is named at about that share, and etching is a net loss of the metal. Such rates assume an endless supply of gas. Self-limited growth needn't be saturated, since the cycle may clear the residues that stop a reactant by itself. A window is where growth is self-limited, the metal's share of the deposit is within 9 at.% of the film's, the precursor doesn't go on depositing with its residues, and no foreign solid is named. One is named only if it's favoured at the end of every dose (in unlimited growth, of the precursor's), among the elements and the incomplete set of compounds, nearly all binary, that were calculated. The face also has to hold over one atom a nm² of each of its foreign elements, even if only in whole ligands, so a solid may be favoured within a window too. Of several, the one that gains most for each of its atoms is named, though another may be more stable. All four functionals put every checked deposition from a halide, a carbonyl or RuO4 too far uphill, by about half of its enthalpy's mean size, so a lack of growth, or etching, may be false even where they agree.", "doubt": "The precursor's carbon has no sink in the model's main runs, so any that stays shuts the face, and limits the growth by assumption. A lack of deposition by the precursor alone, or a window's upper end, is therefore no sign that it's stable. In the other limit, if its carbon can also become graphite with no barrier, which may be too easy, the precursor alone first goes on depositing at 100 °C in rev-vdW-DF2. Only bare C atoms and chains become graphite, so any other fragments can jam the face, and delay that by over 100 K. At 50 °C in rev-vdW-DF2, where no growth is given, W starts to deposit within 200 more cycles, though perhaps not as the pure film. A functional was run so long at one temperature at most, so growth may start late at others too. Near or below the simulated amounts of O*, DFT's layers rebuild the face or react, so their saturation is unsure, and a real face may go on reacting. Whether rev-vdW-DF2 has a window rests on which adsorbates are assumed to crowd each other.", "rev-vdW-DF2": {"outcomes": {"50 °C": "no growth of W, with solid W17O47 favoured", "75 to 175 °C": "self-limited growth, with solid W17O47 favoured", "200 to 650 °C": "self-limited growth"}, "°C": [100, 150, 200, 250, 300, 350, 400], "W in a cycle": [0.76, 1.9, 2.7, 2.6, 2.7, 2.8, 2.8], "W from the precursor alone, with no sink for its carbon": [0, 0, 0, 0, 0, 0, 0], "W from the precursor alone, if its residues can form solids, and its carbon graphite, with no barrier": [0.99, 6.3, 6.4, 5.9, 5.5, 5.4, 5.5], "earlier_cycles_that_did_grow_where_the_last_doesn't,_if_ten_or_more": {"50 °C": 13}, "C left in broken ligands by its first dose": [14, 14, 13, 13, 14, 14, 14], "at_50_°C_where_the_cycles_give_no_growth": {"left_on_each_nm2": {"O*": 19, "H*": 12, "C2*": 3.5, "C2H2*": 3.1}, "W in a cycle, as the mean of the last 20 of 200 more": 0.45}}, "r²SCAN+rVV10": {"outcomes": {"50 °C": "self-limited growth, with solid W17O47 favoured", "75 to 100 °C": "no growth of W, with solid W17O47 favoured", "125 to 225 °C": "self-limited growth, with solid W17O47 favoured", "250 °C": "self-limited growth, with solid WO2 favoured", "275 to 650 °C": "self-limited growth"}, "°C": [100, 150, 200, 250, 300, 350, 400], "W in a cycle": [0, 0.82, 1.8, 2.7, 2.8, 2.8, 2.8], "W from the precursor alone, with no sink for its carbon": [0, 0, 0, 0, 0, 0, 0], "W from the precursor alone, if its residues can form solids, and its carbon graphite, with no barrier": [0.026, 2.0, 8.6, 8.2, 7.7, 7.4, 7.4], "still_changing_in_the_last_cycle": "50 °C", "earlier_cycles_that_did_grow_where_the_last_doesn't,_if_ten_or_more": {"75 °C": 23}, "C left in broken ligands by its first dose": [14, 14, 14, 14, 14, 14, 14]}, "optB88-vdW": {"outcomes": {"50 to 250 °C": "self-limited growth, with solid W17O47 favoured", "275 to 650 °C": "self-limited growth"}, "°C": [100, 150, 200, 250, 300, 350, 400], "W in a cycle": [0.88, 1.8, 2.7, 2.6, 2.7, 2.8, 2.8], "W from the precursor alone, with no sink for its carbon": [0, 0, 0, 0, 0, 0, 0], "W from the precursor alone, if its residues can form solids, and its carbon graphite, with no barrier": [0.73, 4.9, 5.8, 5.2, 4.7, 4.4, 4.3], "still_changing_in_the_last_cycle": "50 °C", "C left in broken ligands by its first dose": [13, 14, 13, 13, 14, 14, 14]}, "RPBE": {"outcomes": {"50 to 125 °C": "no growth of W, with solid W17O47 favoured", "150 to 200 °C": "no growth of W, with solid WO3 favoured", "225 °C": "no growth of W, with solid W17O47 favoured", "250 °C": "no growth of W, with solid WO3 favoured", "275 °C": "no growth of W, with solid W17O47 favoured", "300 to 325 °C": "no growth of W, with solid WO3 favoured", "350 to 500 °C": "no growth of W, with solid W17O47 favoured", "525 to 650 °C": "no growth of W"}, "°C": [100, 150, 200, 250, 300, 350, 400], "W in a cycle": [0, 0, 0, 0, 0, 0, 0], "W from the precursor alone, with no sink for its carbon": [0, 0, 0, 0, 0, 0, 0], "W from the precursor alone, if its residues can form solids, and its carbon graphite, with no barrier": [0, 0, 0, 0, 0, 0, 0], "C left in broken ligands by its first dose": [0, 0, 0, 0, 0, 0, 0.0089], "at_400_°C_where_the_cycles_give_no_growth": {"left_on_each_nm2": {"O*": 14}, "most_limiting_step": "W(CH3)6* → W(CH3)5* + CH3*, in the dose and purge of W(CH3)6. Its barrier on the bare face is 0.17 eV. Made ten times faster both ways, it raises the growth a few cycles later from 0.0015 to 0.014, the most of 25 tried that pile up no residue. Over the last 20 of 200 more cycles the mean growth is 0.014 with that haste, and 0.0015 without."}}, "rev-vdW-DF2, if every adsorbate crowds every other": {"50 to 650 °C": "no growth of W, with solid W17O47 favoured"}}, "one_simulated_cycle": {"about": "Cycle 3 of rev-vdW-DF2's simulation at 300 °C, on each nm². Only the largest amounts are given.", "doses": [{"dose": "W(CH3)6", "gases_given_off_less_taken_up": {"H2(g)": 25, "W(CH3)6(g)": -2.7, "CO2(g)": 2.7, "CO(g)": 0.014, "CH4(g)": 0.01}, "left_after_its_purge": {"O*": 14, "C2*": 6.6, "C*": 0.56}}, {"dose": "H2O2", "gases_given_off_less_taken_up": {"H2O2(g)": -19, "H2(g)": 15, "CO2(g)": 14, "H2O(g)": 3.6, "O2(g)": 0.48}, "left_after_its_purge": {"O*": 19}}]}, "simulated_window_up_to_400_°C": {"rev-vdW-DF2": "200 to 400 °C", "r²SCAN+rVV10": "275 to 400 °C", "optB88-vdW": "275 to 400 °C", "RPBE": "none", "agreement": "The functionals disagree on whether there is one.", "rev-vdW-DF2, if every adsorbate crowds every other": "none", "what the precursor's own deposition leaves of each window if its carbon can also become graphite with no barrier": {"rev-vdW-DF2": "none", "r²SCAN+rVV10": "none", "optB88-vdW": "none"}, "caveat": "Within rev-vdW-DF2's window, a long dose of the precursor by itself favours solid C. It might go on decomposing on that solid, which the model can't show, so a real window may end far lower.", "solids_within_a_cycle": "At 300 °C rev-vdW-DF2 favours solid C after W(CH3)6, by 0.58 eV an atom; and W17O47 after H2O2, by 1.56 eV an atom. The model keeps such atoms on top, for another dose to remove, so a real film may be less pure, or that solid.", "self-limited growth, without the window's other conditions": {"rev-vdW-DF2": "75 to 400 °C", "r²SCAN+rVV10": "50 and 125 to 400 °C", "optB88-vdW": "50 to 400 °C", "RPBE": "none"}}}